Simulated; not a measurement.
{"formula": "WC", "space_group": "P-6m2", "property": "relaxed structure and ground state", "method": {"name": "rVV10", "program": "VASP 6.6.1", "in_general": "The crystal is relaxed with density functional theory in VASP, a plane-wave PAW code, using rVV10, a nonlocal van der Waals functional, with spin. DFT starts from a learned potential's guess (PET-MAD or PET-OMat) where that lies near the starting structure, and from the starting structure too where the guess goes far. A few collinear magnetic orders are tried wherever a moment survives, and the relaxation keeps the starting symmetry unless such an order lowers it. All this is at 0 K, for perfectly ordered crystals, without zero-point energy, spin–orbit coupling or a Hubbard U. VASP gives the energies, forces and stresses, and our own optimiser moves the atoms and the cell, with the stress corrected for the finite cutoff."}, "values": {"volume_Å3_per_atom": 10.76, "density_g_per_cm3": 15.12, "formation_energy_eV_per_atom": -0.059, "band_gap_eV": 0.0, "magnetic_order": "none"}, "structure": {"cell": {"a": 2.943, "c": 2.868}, "sites": [["W", "1a", 0, 0, 0], ["C", "1d", "1/3", "2/3", 0.5]], "relaxed_in": "rVV10", "starting_structure": "a measured one from the Crystallography Open Database", "before_relaxation": {"space_group": "P-6m2", "cell": {"a": 2.906, "c": 2.838}, "sites": [["W", "1a", 0, 0, 0], ["C", "1d", "1/3", "2/3", 0.5]]}}, "measured": ["Measured at 300 K: a = 2.906 Å and c = 2.838 Å (Litasov et al., Journal of Applied Physics, 2010; COD 1501516). The relaxed volume is 3.6% larger."], "notes_on_the_results": {"notes": ["Relaxed WC: space group P-6m2, 2 atoms in the primitive cell, 10.76 Å³ per atom, 15.12 g/cm³", "Neighbours: W has 6 C at 2.22 Å and 8 W (2 at 2.87 and 6 at 2.94 Å) [WC₆ trigonal prism]. C has 6 W at 2.22 Å.", "Formation energy: −0.059 eV per atom, from bcc W (space group Im-3m) and graphite (space group P6_3/mmc).", "Magnetism: no moments. No lower state came from starting with parallel spins.", "Band gap (rVV10): none, so it is a metal. Its electrons could fill whole bands, but these overlap the next by at least 1.18 eV. The density of states at the Fermi level, averaged over about 0.1 eV, is 0.15 per eV per atom."]}, "run_times": {"this_calculation": ["VASP, rVV10 single point, 3 runs (2 atoms, light settings): from 10 s (13×13×13 k-mesh) to 18 s (13×13×13 k-mesh, spin-polarised) on 16 vCPUs (AMD EPYC), summing to 43 s.", "The learned potential PET-OMat, finite-difference Hessian to precondition DFT's relaxation, 2 runs (2 atoms): 9 to 10 s each on 4 vCPUs (AMD EPYC).", "VASP, rVV10 relaxation, 2 runs (2 atoms): 43 s (14×14×14 k-mesh, 4 steps) and 72 s (6,156 k-points, 3 steps) on 16 vCPUs (AMD EPYC).", "VASP, rVV10 single point with band energies (2 atoms, 2,366 k-points, bands at 370 k-points): 25 s on 16 vCPUs (AMD EPYC).", "Together these used 50 vCPU-minutes."]}}